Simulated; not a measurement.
{"formula": "KZn(HSO4)(SO4)·2H2O", "space_group": "P1", "property": "spin–orbit splittings at the band edges", "method": {"name": "r²SCAN with spin–orbit coupling", "program": "dft", "known_error": "In our tests on 11 semiconductors with no atom heavier than tellurium, r²SCAN's split-off energies were typically 5% under the measured ones (in Carrier and Wei, arXiv:cond-mat/0403409), while its gaps are usually too narrow, and its spin splittings have had only one test against measurement (Sakano et al., arXiv:1205.3005)."}, "notes": ["The bands, and so the gap, were made self-consistent with spin–orbit coupling, with no atom moved.", "Coordinates of k are in the reciprocal axes of the conventional cell.", "The remaining notes are on the crystal's structure and ground state.", "The gap in r²SCAN is typically 20 to 30% too narrow, by our tests."], "values": {"r²SCAN_gap_without_the_coupling_eV": 5.7, "r²SCAN_gap_with_the_coupling_eV": 5.7, "valence_top_at": "zone-boundary point k = (0.5, 0, 0)", "conduction_bottom_at": "Γ", "valence_spin_splitting_meV": 0, "valence_spin_splitting_coefficient_α_eV_Å": "under 0.05", "conduction_spin_splitting_meV": 0, "conduction_spin_splitting_coefficient_α_eV_Å": "under 0.05"}, "structure": {"cell": {"a": 4.555, "b": 5.8, "c": 8.163, "alpha": 103.12, "beta": 98.85, "gamma": 95.93}, "sites": [["K", "1a", 0.017, 0.0041, -0.0001], ["Zn", "1a", 0.0077, 0.0055, 0.5097], ["H", "1a", 0.062, 0.6601, 0.6728], ["H", "1a", 0.3843, 0.7259, 0.6344], ["H", "1a", 0.4989, 0.5302, 0.0179], ["H", "1a", 0.619, 0.2652, 0.3902], ["H", "1a", 0.9276, 0.3368, 0.3392], ["S", "1a", 0.3915, 0.6815, 0.2663], ["S", "1a", 0.6091, 0.3158, 0.7465], ["O", "1a", 0.2005, 0.7886, 0.6537], ["O", "1a", 0.2157, 0.8799, 0.2995], ["O", "1a", 0.2163, 0.4465, 0.2349], ["O", "1a", 0.3573, 0.2842, 0.6], ["O", "1a", 0.4996, 0.7006, 0.0978], ["O", "1a", 0.4944, 0.2997, 0.9054], ["O", "1a", 0.6548, 0.7125, 0.402], ["O", "1a", 0.7862, 0.5517, 0.7728], ["O", "1a", 0.7915, 0.1189, 0.7094], ["O", "1a", 0.7955, 0.2034, 0.3554]], "relaxed_in": "r²SCAN", "starting_structure": "a calculated one from the Materials Project"}, "ground_state": {"method": "r²SCAN", "program": "dft", "energy_above_hull_meV_per_atom": 3, "magnetic_order": "none"}, "notes_on_the_results": {"notes": ["Without the coupling, neither edge is a threefold level that lies clear of the other bands, so no split-off energy is given.", "Spins at the valence edge: the band's two branches lie within 1 meV of each other. Near the zone-boundary point k = (0.5, 0, 0) they have no splitting that is linear in k, or one with a coefficient under 0.05 eV Å. The fit gives about 0.012, which is too small to be resolved here.", "Spins at the conduction edge: the band's two branches lie within 1 meV of each other. Near Γ they have no splitting that is linear in k, or one with a coefficient under 0.05 eV Å."]}, "run_times": {"this_property": ["r²SCAN+SOC single point with band energies (19 atoms, 60 k-points, with a search for the band edges over many further k-points): 74 s on 16 vCPUs (Intel Xeon)."]}}